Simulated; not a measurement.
{"formula": "VN3S2Cl2", "space_group": "P-1", "property": "relaxed structure and formation energy", "method": {"name": "r²SCAN+rVV10", "program": "dft", "known_error": "On crystals of molecules or chains in our tests, it missed measured formation enthalpies by 0.07 eV per atom and volumes by 3% on average. Its competing phases and elements may have used any of our builds. Put on one zero, their energies agreed within 0.13 meV per atom in nine of ten, but about one magnetic run in fifty ended in another state."}, "notes": ["The hull is built from a list of measured and predicted phases of these elements, in the same method. Most of those were relaxed by a learned potential and then loosely by DFT, which in a few left the potential's cell as it was.", "In our tests the cohesive energies of 22 transition metals missed by 0.4 eV per atom on average, and a compound carries its elements' errors in proportion.", "A label such as N1 counts that element's sites, in the structure's order.", "The formation energy is relative to bcc V, N₂ molecules, orthorhombic S₈ and Cl₂ molecules."], "caution": "Some of these results are doubtful; see the notes after them.", "values": {"formation_energy_eV_per_atom": -0.399, "energy_above_hull_meV_per_atom": 322, "cohesive_energy_eV_per_atom": 3.91, "band_gap_eV": 0.8, "gap_is_direct": false, "least_direct_gap_eV": 0.87, "density_g_per_cm3": 2.61, "volume_Å3_per_atom": 18.1, "magnetic_order": "none", "dimensions_of_bonding": 1, "is_polar": false, "nearest_neighbours_Å": {"N–S": 1.58, "V–N": 1.71, "V–Cl": 2.24}, "neighbours": {"V": "3 N (1 at 1.71, 1 at 1.81 and 1 at 2.32 Å, the nearest two 98° apart) and 3 Cl (1 at 2.24, 1 at 2.45 and 1 at 2.47 Å) [VN₃Cl₃ octahedron, uneven bonds, angles 77 to 104°]", "N1": "2 S at 1.58 and 1.60 Å (129° apart)", "N2": "1 S at 1.58 Å and 2 V at 1.81 and 2.32 Å", "N3": "1 S at 1.58 Å and 1 V at 1.71 Å (S–N–V 139°)", "S1 and S2": "2 N at 1.58 to 1.60 Å (109 to 114° apart)", "Cl1": "1 V at 2.24 Å", "Cl2": "2 V at 2.45 and 2.47 Å (103° apart)"}, "shortest_distances_of_other_pairs_Å": {"V–V": 3.26}, "lowest_mixture_of_other_formulas": [{"formula": "N2", "space_group": "P4_2/mnm", "share_of_atoms": 0.375, "formation_energy_eV_per_atom": -0.047, "structure_is_from": "the Materials Project"}, {"formula": "VCl3", "space_group": "C2/m", "share_of_atoms": 0.333, "formation_energy_eV_per_atom": -1.696, "structure_is_by_analogy": true}, {"formula": "VS4", "space_group": "C2/c", "share_of_atoms": 0.208, "formation_energy_eV_per_atom": -0.661, "structure_is_from": "the Materials Project"}, {"formula": "S", "share_of_atoms": 0.083}], "energy_above_that_mixture_meV_per_atom": 322}, "structure": {"cell": {"a": 5.635, "b": 6.852, "c": 7.698, "alpha": 95.36, "beta": 98.79, "gamma": 96.97}, "sites": [["V", "2i", 0.2362, 0.1533, 0.4793], ["N", "2i", 0.0113, 0.741, 0.928], ["N", "2i", 0.0663, 0.9232, 0.6441], ["N", "2i", 0.3426, 0.3051, 0.3365], ["S", "2i", 0.1845, 0.879, 0.8341], ["S", "2i", 0.26, 0.3641, 0.1457], ["Cl", "2i", 0.1826, 0.3814, 0.6927], ["Cl", "2i", 0.3788, 0.8718, 0.3272]], "relaxed_in": "r²SCAN+rVV10", "before_relaxation": {"source": "a measured one from the Crystallography Open Database", "space_group": "P-1", "cell": {"a": 5.713, "b": 6.957, "c": 7.729, "alpha": 95.38, "beta": 99.62, "gamma": 97.58}, "sites": [["V", "2i", 0.2422, 0.1502, 0.4846], ["N", "2i", 0.0147, 0.734, 0.9208], ["N", "2i", 0.0655, 0.922, 0.6409], ["N", "2i", 0.3392, 0.3044, 0.3423], ["S", "2i", 0.1831, 0.8738, 0.8287], ["S", "2i", 0.2559, 0.3705, 0.1538], ["Cl", "2i", 0.1966, 0.377, 0.7017], ["Cl", "2i", 0.3741, 0.8763, 0.3243]]}}, "measured": ["The calculation began from the structure of COD 4031804 (Journal of the Chemical Society. Dalton Transactions, Inorganic Chemistry, page 1207, 1983)."], "notes_on_the_results": {"notes": ["DFT reaches this structure both by itself and after a learned potential has taken the relaxation's first steps. No distortion of lower symmetry was looked for, except any that an order of spins or orbitals brings, so the crystal may be unstable against one.", "Through its 3 N and 3 Cl, V shares edges with 2 V. That count leaves out S.", "The strongest bonds, judged by their lengths, form chains, and the shortest contact between those is N–Cl at 3.25 Å.", "Another structure of this formula, one from the Materials Project in space group P-1 too, lies 3 meV per atom above the crystal, which counts as a tie, and its volume is about 4% larger.", "No lower state came from starting with parallel or opposed spins.", "The band gap is indirect, from the zone-boundary point k = (0.5, 0, 0) to the zone-boundary point k = (0.5, 0, −0.5). The least direct gap lies at the zone-boundary point k = (0.5, 0, 0). Here k is in the reciprocal axes of the conventional cell.", "At its size, the gap in r²SCAN+rVV10 is typically 20 to 40% too narrow, by our tests, and can be under half the real one."]}, "run_times": {"relaxation_and_ground_state": ["The learned potential PET-OMat, first guess at the structure, which DFT may not use (16 atoms): 13 s on 4 vCPUs (AMD EPYC).", "r²SCAN+rVV10 single point, 7 runs (16 atoms): from 6 s (45 k-points, light settings) to 14 s (192 k-points) on 16 vCPUs (AMD EPYC), summing to 71 s.", "r²SCAN+rVV10 relaxation, 5 runs (16 atoms): from 11 s (72 k-points, 2 steps) to 26 s (60 k-points, 13 steps) on 16 vCPUs (AMD EPYC), summing to 74 s.", "r²SCAN+rVV10 single point with band energies, 2 runs (16 atoms, 90 k-points): 10 s (bands at 60 k-points) and 17 s (bands at 245 k-points) on 16 vCPUs (AMD EPYC).", "Together these used 47 vCPU-minutes."]}}